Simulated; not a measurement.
{"formula": "Nb3Mo2Rh", "space_group": "P4/mmm", "property": "electric field gradients and quadrupole couplings", "method": {"name": "r²SCAN", "program": "dft", "known_error": "In our tests on 74 crystals, 83 quadrupole couplings of various elements lay typically 10% from the measured ones, and within 25% four times in five, though small ones can be far off."}, "notes": ["The gradients are for atoms at rest. Vzz is the tensor's principal value of largest size. A coupling is the size of eQVzz/h, for the isotope's tabulated quadrupole moment Q (Stone, IAEA, INDC(NDS)-0833, 2021). A site's number counts its element's sites in the structure's order."], "caution": "Some of these results are doubtful; see the notes after them.", "structure": {"cell": {"a": 3.221, "c": 9.529}, "sites": [["Nb", "1a", 0, 0, 0], ["Nb", "2g", 0, 0, 0.3303], ["Mo", "2h", 0.5, 0.5, 0.1713], ["Rh", "1d", 0.5, 0.5, 0.5]], "relaxed_in": "r²SCAN", "starting_structure": "a calculated one from the Alexandria database"}, "values": {"sites": {"Nb1": {"Vzz_1e21_V_per_m2": -1.61, "asymmetry": 0.0, "Vzz_axis": "along c", "isotope": "93Nb", "quadrupole_coupling_size_MHz": 12.5, "highest_NQR_line_MHz": 2.08}, "Nb2": {"Vzz_1e21_V_per_m2": 1.49, "asymmetry": 0.0, "Vzz_axis": "along c", "isotope": "93Nb", "quadrupole_coupling_size_MHz": 11.6, "highest_NQR_line_MHz": 1.93}, "Mo": {"Vzz_1e21_V_per_m2": 3.4, "asymmetry": 0.0, "isotope": "95Mo", "quadrupole_coupling_size_MHz": 1.81, "highest_NQR_line_MHz": 0.542}, "Rh": {"Vzz_1e21_V_per_m2": -8.36, "asymmetry": 0.0}}}, "ground_state": {"method": "r²SCAN", "program": "dft", "energy_above_hull_meV_per_atom": 23, "magnetic_order": "none"}, "notes_on_the_results": {"notes": ["At Nb1, a coarser mesh of k-points changes the gradient by 10%.", "At Nb2, a coarser mesh of k-points changes the gradient by 7%.", "By Löwdin's projections, Nb1's d orbitals hold 4.24 electrons, and dxy + dx²−y² − (dxz + dyz)/2 − dz² is +0.02, with z along the axis of Vzz; Nb2's d orbitals hold 4.17 electrons, and dxy + dx²−y² − (dxz + dyz)/2 − dz² is +0.03, with z along the axis of Vzz. These counts move charge from anions to cations, so they compare only between sites with like neighbours, and to about 0.03 electron. A positive imbalance makes Vzz more positive, but uneven p orbitals, which aren't counted, often outweigh it.", "At Mo and Rh, a coarser mesh of k-points may change the gradient by up to a quarter, or by 0.04 × 10²¹ V/m² where it is small.", "The remaining notes are on the crystal's structure and ground state.", "Another structure of this formula, one built by analogy with a form of Nb₃Mo₂Ru, in space group Cmmm, lies 12 meV per atom below the crystal."]}, "run_times": {"this_property": ["r²SCAN single point with electric field gradients (6 atoms, 3,888 k-points): 10 s on 16 vCPUs (AMD EPYC).", "r²SCAN single point with electric field gradients (6 atoms, 1,960 k-points): 16 s on 4 vCPUs (AMD EPYC).", "r²SCAN single point (6 atoms, 864 k-points): 12 s on 4 vCPUs (AMD EPYC).", "Together these used 4.5 vCPU-minutes."]}}